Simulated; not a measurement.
{"formula": "CsCdCo2Cl8", "space_group": "P-1", "property": "effective masses", "method": {"name": "r²SCAN+U+rVV10 without spin–orbit coupling or phonons, as the bare bands' conductivity masses, averaged over each edge's carriers at 300 K", "program": "The DFT code and BoltzTraP2 26.3.1", "known_error": "Our tests don't cover masses that fail their checks, or that are from a gap under 0.1 eV."}, "notes": ["Values are capped at 50 mₑ. A heavier mass is only rough, and the interpolation's noise can make it far too light.", "These masses can depend strongly on the U, and with the same U two codes differed by a quarter in one of our tests. Real carriers in such a crystal may hop as small polarons, which are left out.", "The remaining notes are on the crystal's structure and ground state.", "In our tests on five chlorides and bromides, the gap in r²SCAN with a U was up to 1.5 eV too narrow.", "r²SCAN+U+rVV10 can choose the wrong magnetic order, or give one to a crystal that really has none."], "caution": "Some of these results are doubtful; see the notes after them.", "values": {"electron_mass_mₑ": null, "hole_mass_mₑ": null}, "structure": {"cell": {"a": 6.335, "b": 6.343, "c": 9.671, "alpha": 71.46, "beta": 71.5, "gamma": 60.17}, "sites": [["Cs", "1a", 0, 0, 0], ["Cd", "1h", 0.5, 0.5, 0.5], ["Co", "2i", 0.2421, 0.25, 0.257], ["Cl", "2i", 0.1144, 0.4344, 0.6664], ["Cl", "2i", 0.2135, 0.8912, 0.3317], ["Cl", "2i", 0.3108, 0.3418, 0.012], ["Cl", "2i", 0.4361, 0.7866, 0.6699]], "relaxed_in": "r²SCAN+U+rVV10 (U = 2.3 eV on Co)", "starting_structure": "a calculated one from the Alexandria database"}, "ground_state": {"method": "r²SCAN+U+rVV10", "program": "dft", "energy_above_hull_meV_per_atom": 78, "magnetic_order": "antiferromagnetic", "kind_of_order_is_decided_in_this_method": false}, "notes_on_the_results": {"notes": ["Carrier masses, by BoltzTraP2 on the DFT code's bands in r²SCAN+U+rVV10 without spin–orbit coupling, whose gap is 0.08 eV. They are averaged over the carriers in all of a band edge's valleys at 300 K, with one relaxation time. The figures in these notes are only a guide, and aren't given as values.", "Electrons: 6.68 mₑ at 19° from the normal to the bc plane, 9.74 at 10° from b and 22.1 at 12° from the normal to the ab plane, with a harmonic mean of 10.1. Their density-of-states mass, with all bands and valleys, is 6.10 mₑ. At the edge's own wavevector, the next band of its spin lies 2.70 eV higher. Among the states within 0.1 eV of the edge, that vertical distance falls to about 2.58 eV.", "Holes: 19.2 mₑ at 19° from b, 37.3 at 20° from [1−11] and 60 at 21° from [10−1], with a harmonic mean of 31.5. Their density-of-states mass, with all bands and valleys, is 10.7 mₑ. At the edge's own wavevector, the next band of its spin lies 0.24 eV lower. Among the states within 0.1 eV of the edge, that vertical distance falls to about 0.14 eV.", "The magnetic cell is twice as large as the crystal's primitive cell. That folds the bands, so the next band can be the same one, brought from another wavevector.", "With a gap under 0.1 eV the masses are unsure, since a slight error in the levels could close it, or change a light mass greatly.", "The remaining notes are on the crystal's structure and ground state.", "The crystal's relaxation began in space group R-3 with 12 atoms in the primitive cell, and didn't keep that symmetry.", "The magnetic order is undecided, since the lowest states are too close to rank with confidence."]}, "run_times": {"this_property": ["r²SCAN+U+rVV10 single point with band energies, 4 runs (24 atoms, 160 k-points, spin-polarised): from 40 s (bands at 52 k-points) to 4.2 min (bands at 320 k-points) on 16 vCPUs, summing to 9.4 min.", "BoltzTraP2, band interpolation and Boltzmann transport (24 atoms, 14 bands, 157 irreducible k-points): 4 s on 4 vCPUs (AMD EPYC).", "Together these used 2.5 vCPU-hours."]}}